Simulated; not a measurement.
{"formula": "AlV4S8", "space_group": "F-43m", "property": "relaxed structure and ground state", "method": {"name": "BEEF-vdW", "program": "VASP 6.6.1", "in_general": "The crystal is relaxed with density functional theory in VASP, a plane-wave PAW code, using BEEF-vdW, a nonlocal van der Waals functional that was trained on molecules, solids and surfaces, with spin. DFT starts from a learned potential's guess (PET-MAD or PET-OMat) where that lies near the starting structure, and from the starting structure too where the guess goes far. A few collinear magnetic orders are tried wherever a moment survives, and the relaxation keeps the starting symmetry unless such an order lowers it. All this is at 0 K, for perfectly ordered crystals, without zero-point energy, spin–orbit coupling or a Hubbard U. VASP gives the energies, forces and stresses, and our own optimiser moves the atoms and the cell, with the stress corrected for the finite cutoff.", "caveats": ["The ground state's runs didn't search the filling of the open d or f shell, so a state of lower energy, perhaps with a gap, may have been missed."]}, "structure": {"cell": {"a": 9.755}, "sites": [["Al", "4a", 0, 0, 0], ["V", "16e", 0.3945, 0.3945, 0.3945], ["S", "16e", 0.1347, 0.1347, 0.1347], ["S", "16e", 0.6287, 0.6287, 0.6287]], "relaxed_in": "BEEF-vdW", "starting_structure": "a calculated one from the Materials Project", "before_relaxation": {"space_group": "F-43m", "cell": {"a": 9.713}, "sites": [["Al", "4a", 0, 0, 0], ["V", "16e", 0.3944, 0.3944, 0.3944], ["S", "16e", 0.1354, 0.1354, 0.1354], ["S", "16e", 0.6293, 0.6293, 0.6293]]}}, "values": {"volume_Å3_per_atom": 17.85, "density_g_per_cm3": 3.49, "formation_energy_eV_per_atom": -1.001, "band_gap_eV": 0.0, "magnetic_order": "ferromagnetic", "net_spin_moment_μB_per_formula_unit": 5.0, "largest_atomic_spin_moment_μB": 1.11}, "notes_on_the_results": {"notes": ["Relaxed AlV₄S₈: space group F-43m, 13 atoms in the primitive cell, 17.85 Å³ per atom, 3.49 g/cm³", "Neighbours: Al has 4 S at 2.28 Å [AlS₄ tetrahedron]. V has 6 S (3 at 2.31 and 3 at 2.57 Å) and 3 V at 2.91 Å [VS₆ octahedron, uneven bonds, angles 77 to 101°]. S1 has 1 Al at 2.28 Å and 3 V at 2.57 Å. S2 has 3 V at 2.31 Å.", "Formation energy: −1.001 eV per atom, from fcc Al (space group Fm-3m), bcc V (space group Im-3m) and orthorhombic S₈ (space group Fddd).", "Magnetism: ferromagnetic, with a net moment of 5.00 μB per formula unit (μ₀M = 0.251 T). The moments within atomic spheres, whose radii are about 0.4 of each atom's shortest bond and so grow with it, are V 1.11, S1 −0.04, S2 −0.06 μB.", "This is the lowest state found from six collinear starts. On the structure relaxed from parallel spins, rougher runs with fewer k-points give the states these energies in meV per V, by the share of V–V pairs that are opposed: parallel, 0; none at 2.91 Å, 2/3 at 3.99 Å and 2/3 at 6.00 Å, +9.8; 2/3 at 2.91 Å, none at 3.99 Å and 2/3 at 6.00 Å (0.8 μB on V), +57; 2/3 at 2.91 Å, 2/3 at 3.99 Å and 1/3 at 6.00 Å (0.8 μB on V), +58. With each relaxed and with the full k-points, the best other state lies 9.8 meV per V higher. The list leaves out further states, from +60 up.", "The V ions lie on a symmetry axis with their d level partly filled, and no run started from a Jahn–Teller distortion that alternates from ion to ion. So BEEF-vdW could have missed a gap that needs such a distortion, or an order of the orbitals or charges.", "Band gap (BEEF-vdW): none, as the valence and conduction bands overlap, by at least 0.24 eV. The density of states at the Fermi level, averaged over about 0.1 eV, is 0.22 per eV per atom. Its spin polarisation is 100%, in favour of the minority spin. It is a half-metal: the majority spin has a gap of 0.92 eV, with the Fermi level 0.33 eV above the gap's lower edge."]}, "run_times": {"this_calculation": ["VASP, BEEF-vdW single point, 7 runs (13 atoms): from 50 s (3×3×3 k-mesh, spin-polarised, light settings) to 2.6 min (5×5×5 k-mesh, spin-polarised, light settings) on 16 vCPUs, summing to 11 min.", "VASP, BEEF-vdW single point, 5 runs (26 atoms, spin-polarised): from 3.6 min (64 k-points, light settings) to 14 min (108 k-points) on 32 vCPUs (AMD EPYC), summing to 38 min.", "The learned potential PET-OMat, finite-difference Hessian to precondition DFT's relaxation, 5 runs: from 7 s (13 atoms) to 10 s (26 atoms) on 4 vCPUs (Intel Xeon), summing to 42 s.", "VASP, BEEF-vdW relaxation, 3 runs (13 atoms, 5×5×5 k-mesh): from 5.2 min (4 steps) to 7.0 min (spin-polarised, 4 steps) on 16 vCPUs (AMD EPYC), summing to 19 min.", "VASP, BEEF-vdW relaxation, 2 runs (26 atoms, 75 k-points, spin-polarised): 20 min (4 steps) and 23 min (6 steps) on 32 vCPUs (AMD EPYC).", "VASP, BEEF-vdW single point with band energies (13 atoms, 6×6×6 k-mesh, bands at 131 k-points, spin-polarised): 9.8 min on 16 vCPUs (AMD EPYC).", "Together these used 54 vCPU-hours."]}}